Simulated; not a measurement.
{"formula": "TaNbB3", "space_group": "Cmcm", "property": "electric field gradients and quadrupole couplings", "method": {"name": "r²SCAN", "program": "dft", "known_error": "In our tests on 74 crystals, 83 quadrupole couplings of various elements lay typically 10% from the measured ones, and within 25% four times in five, though small ones can be far off."}, "notes": ["The gradients are for atoms at rest. Vzz is the tensor's principal value of largest size. A coupling is the size of eQVzz/h, for the isotope's tabulated quadrupole moment Q (Stone, IAEA, INDC(NDS)-0833, 2021). A site's number counts its element's sites in the structure's order.", "Spin–orbit coupling is left out, which can move the gradients at and beside Ta. In our tests it moved some heavy elements' by next to nothing, and Bi's in Bi₂Se₃ by over half."], "caution": "Some of these results are doubtful; see the notes after them.", "structure": {"cell": {"a": 3.303, "b": 19.421, "c": 3.122}, "sites": [["Ta", "4c", 0, 0.2028, 0.25], ["Nb", "4c", 0, 0.9309, 0.25], ["B", "4c", 0, 0.3335, 0.25], ["B", "4c", 0, 0.5231, 0.25], ["B", "4c", 0, 0.6159, 0.25]], "relaxed_in": "r²SCAN", "starting_structure": "a calculated one, made by putting other elements into a structure from the Materials Project or the Crystallography Open Database and relaxing it with the learned potential PET-OMat"}, "values": {"sites": {"Ta": {"Vzz_1e21_V_per_m2": 4.77, "asymmetry": 0.91, "isotope": "181Ta", "quadrupole_coupling_size_MHz": 366, "highest_NQR_line_MHz": 71.5}, "Nb": {"Vzz_1e21_V_per_m2": 4.53, "asymmetry": 0.34, "isotope": "93Nb", "quadrupole_coupling_size_MHz": 35.0, "highest_NQR_line_MHz": 5.79}, "B1": {"Vzz_1e21_V_per_m2": -0.31, "asymmetry": 0.66, "Vzz_axis": "along a", "isotope": "11B", "quadrupole_coupling_size_MHz": 0.3, "highest_NQR_line_MHz": 0.161}, "B2": {"Vzz_1e21_V_per_m2": -0.04, "asymmetry": 0.07, "Vzz_axis": "along b (towards a neighbouring B)", "isotope": "11B", "quadrupole_coupling_size_MHz": 0.044, "highest_NQR_line_MHz": 0.022}, "B3": {"Vzz_1e21_V_per_m2": 0.31, "asymmetry": 0.24, "Vzz_axis": "along c", "isotope": "11B", "quadrupole_coupling_size_MHz": 0.308, "highest_NQR_line_MHz": 0.155}}}, "ground_state": {"method": "r²SCAN", "program": "dft", "energy_above_hull_meV_per_atom": 0, "magnetic_order": "none"}, "notes_on_the_results": {"notes": ["By Löwdin's projections, B1's p orbital along the axis of Vzz holds 0.93 electrons, and the two across it 0.86 each on average; B2's p orbital along the axis of Vzz holds 0.85 electrons, and the two across it 0.87 each on average; B3's p orbital along the axis of Vzz holds 0.82 electrons, and the two across it 0.89 each on average. These counts move charge from anions to cations, so they compare only between sites with like neighbours, and to about 0.03 electron. In our tests an imbalance of under 0.2 electron followed the gradient poorly.", "At Ta and Nb, a coarser mesh of k-points may change the gradient by up to a quarter, or by 0.04 × 10²¹ V/m² where it is small.", "Where the asymmetry is near 1, Vzz's sign and axis say little."]}, "run_times": {"this_property": ["r²SCAN single point with electric field gradients, 2 runs (10 atoms): 12 s (1,920 k-points) and 15 s (3,888 k-points) on 16 vCPUs (AMD EPYC).", "r²SCAN single point (10 atoms, 900 k-points): 21 s on 4 vCPUs (AMD EPYC).", "Together these used 8.6 vCPU-minutes."]}}